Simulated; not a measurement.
{"formula": "K2PdSe10", "space_group": "Pbam", "property": "relaxed structure and ground state", "method": {"name": "BLYP", "program": "dft", "in_general": "The crystal is relaxed with density functional theory in a plane-wave PAW code, using BLYP, a GGA functional, with spin. DFT starts from a learned potential's guess (PET-MAD or PET-OMat) where that lies near the starting structure, and from the starting structure too where the guess goes far. A few collinear magnetic orders are tried wherever a moment survives, and the relaxation keeps the starting symmetry unless such an order lowers it. All this is at 0 K, for perfectly ordered crystals, without zero-point energy, spin–orbit coupling, a Hubbard U or long-range dispersion forces."}, "structure": {"cell": {"a": 10.323, "b": 17.399, "c": 11.806}, "sites": [["K", "4g", 0.1763, 0.1017, 0], ["K", "4h", 0.3346, 0.389, 0.5], ["Pd", "4e", 0, 0, 0.2513], ["Se", "4g", 0.2048, 0.3988, 0], ["Se", "4h", 0.1895, 0.1785, 0.5], ["Se", "8i", 0.0223, 0.8565, 0.2276], ["Se", "8i", 0.1969, 0.6402, 0.3298], ["Se", "8i", 0.2603, 0.3255, 0.1667], ["Se", "8i", 0.2579, 0.5123, 0.2735]], "relaxed_in": "BLYP", "starting_structure": "a measured one from the Crystallography Open Database", "before_relaxation": {"space_group": "Pbam", "cell": {"a": 8.293, "b": 16.432, "c": 10.987}, "sites": [["K", "4g", 0.2224, 0.1256, 0], ["K", "4h", 0.2329, 0.3881, 0.5], ["Pd", "4e", 0, 0, 0.2515], ["Se", "4g", 0.1464, 0.4106, 0], ["Se", "4h", 0.1729, 0.1763, 0.5], ["Se", "8i", 0.0353, 0.8535, 0.2322], ["Se", "8i", 0.1555, 0.6524, 0.3329], ["Se", "8i", 0.1992, 0.3249, 0.1666], ["Se", "8i", 0.2083, 0.5175, 0.2692]]}}, "values": {"volume_Å3_per_atom": 40.78, "density_g_per_cm3": 3.05, "formation_energy_eV_per_atom": -0.414, "band_gap_eV": 1.2, "least_direct_gap_eV": 1.2, "magnetic_order": "none"}, "measured": ["The calculation began from the structure of COD 8107492 (Kim, Zeitschrift für Kristallographie - New Crystal Structures, 2023, doi:10.1515/ncrs-2023-0081)."], "notes_on_the_results": {"notes": ["Relaxed K₂PdSe₁₀: space group Pbam, 52 atoms in the primitive cell, 40.78 Å³ per atom, 3.05 g/cm³", "Neighbours: K1 has 5 Se (2 at 3.46, 2 at 3.65 and 1 at 3.74 Å) [2 more Se at 4.16 Å]. K2 has 8 Se at 3.52 to 4.16 Å and 2 Pd at 3.91 Å [2 more Se at 4.78 Å]. Pd has 4 Se at 2.52 Å [PdSe₄ square]. Se1 and Se5 have 2 Se at 2.41 to 2.42 Å (109 to 110° apart) and 1 K at 3.74 to 4.16 Å. Se2 has 2 Se at 2.42 Å (112° apart) and 2 K at 3.85 and 3.96 Å. Se3 and Se6 have 1 Se at 2.41 to 2.42 Å, 1 Pd at 2.52 Å (Se–Se–Pd 110 to 111°) and 2 K at 3.46 to 3.65 Å. Se4 has 2 Se at 2.41 and 2.42 Å (111° apart). The shortest K–Pd distance is 3.90 Å.", "DFT ends in this structure both from the starting structure and from a learned potential's guess.", "Formation energy: −0.414 eV per atom, from bcc K (space group Im-3m), fcc Pd (space group Fm-3m, ferromagnetic in BLYP, unlike the real metal) and trigonal Se (space group P3_121).", "Magnetism: no moments survive from a start with parallel spins.", "Band gap (BLYP): 1.20 eV, direct, at a point near k = (0, 0, 0.33). Here k is in the reciprocal axes of the conventional cell."]}, "run_times": {"this_calculation": ["The learned potential PET-MAD, first guess at the structure, which DFT may not use (52 atoms): 24 s on 4 vCPUs (AMD EPYC).", "BLYP single point, 2 runs (52 atoms, 8 k-points, spin-polarised): 24 to 25 s each on 16 vCPUs (AMD EPYC).", "BLYP relaxation, 6 runs (52 atoms): from 18 s (8 k-points, 2 steps) to 2.9 min (12 k-points, 20 steps) on 16 vCPUs, summing to 7.8 min.", "BLYP single point with band energies, 2 runs (52 atoms, 8 k-points): 55 s (bands at 13 k-points) and 61 s (bands at 20 k-points) on 16 vCPUs (AMD EPYC).", "Together these used 2.8 vCPU-hours."]}}